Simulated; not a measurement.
{"formula": "MgRuO4", "space_group": "P2_1/c", "property": "altermagnetism and spin splitting", "method": {"name": "r²SCAN", "program": "dft", "known_error": "Its classing of a given order agreed with a second analysis for all 137 antiferromagnets in our tests, so it is as sure as the calculated order and structure."}, "notes": ["These values belong to the calculated collinear order, which may well not be the real one, and another order would have others.", "In the calculated order, spins are opposed in all of the Ru–Ru pairs at 3.58 Å and in none at 4.59 Å. The real crystal's pattern can be another.", "The remaining notes are on the crystal's structure and ground state.", "Without a U, r²SCAN can turn an insulating oxide or halide with moments into a metal.", "r²SCAN can give a metal moments that are too large, or that the real one lacks, and can choose the wrong order."], "caution": "Some of these results are doubtful; see the notes after them.", "structure": {"cell": {"a": 5.537, "b": 4.589, "c": 5.499, "beta": 113.35}, "sites": [["Mg", "2a", 0, 0, 0], ["Ru", "2d", 0.5, 0, 0.5], ["O", "4e", 0.1834, 0.1909, 0.369], ["O", "4e", 0.3542, 0.7242, 0.6712]], "relaxed_in": "r²SCAN", "starting_structure": "a calculated one from the Alexandria database"}, "values": {"is_altermagnet": false, "largest_spin_moment_within_a_sphere_μB": 0.86, "best_other_order_less_best_altermagnet_meV_per_magnetic_atom": -2.6}, "ground_state": {"method": "r²SCAN", "program": "dft", "energy_above_hull_meV_per_atom": 67, "magnetic_order": "antiferromagnetic"}, "notes_on_the_results": {"notes": ["It isn't an altermagnet, since a translation takes one spin's atoms to the other's, which makes the two spins' bands the same at every k-point. Of the orders that were searched, the best altermagnet lies within 4 meV per Ru of it, which is too close to rank. That compares the best order of each sort on the structure and k-points of the search's rougher runs, and so leaves out what each gains by relaxing.", "The remaining notes are on the crystal's structure and ground state.", "The ground state leaves out spin–orbit coupling, which is strong on Ru, and can change or remove the moments, and with them the order and any gap."]}}